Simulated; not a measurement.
{"formula": "K3LuF6", "space_group": "C2/m", "property": "band gap", "method": {"name": "HSE06, without phonons or spin–orbit coupling, but for the values that name the coupling", "program": "dft"}, "notes": ["The change that spin–orbit coupling makes to the gap is from HSE06 made self-consistent with it.", "The remaining notes are on the crystal's structure and ground state.", "r²SCAN puts Lu's filled 4f levels above fluorine's 2p band, so a fluoride's gap can be too narrow in r²SCAN. In our tests two Lu fluorides' gaps lay 1.2 to 1.3 eV under those with Y in place of Lu, against 0.2 to 0.3 in HSE06."], "caution": "The crystal's structure or ground state is in some doubt; see the notes after the results.", "values": {"band_gap_eV": 8.25, "gap_type": "direct", "valence_top_at": "Γ", "conduction_bottom_at": "Γ", "least_direct_gap_eV": 8.25, "band_gap_with_spin_orbit_eV": 8.05, "least_direct_gap_with_spin_orbit_eV": 8.05}, "structure": {"cell": {"a": 10.886, "b": 6.369, "c": 6.415, "beta": 124.08}, "sites": [["K", "2a", 0, 0, 0], ["K", "4i", 0.2458, 0, 0.7219], ["Lu", "2d", 0, 0.5, 0.5], ["F", "4i", 0.2826, 0, 0.1613], ["F", "8j", 0.07, 0.2668, 0.3498]], "relaxed_in": "r²SCAN", "starting_structure": "a calculated one from the Alexandria database"}, "ground_state": {"method": "r²SCAN", "program": "dft", "energy_above_hull_meV_per_atom": 23, "band_gap_eV": 6.0, "magnetic_order": "none"}, "notes_on_the_results": {"notes": ["The remaining notes are on the crystal's structure and ground state.", "The crystal's relaxation began in space group P-1 with 10 atoms in the primitive cell, and ended within 0.03 Å of the higher symmetry of space group C2/m.", "Another structure of this formula, one from the Materials Project in space group P2_1/c, lies 10 meV per atom below the crystal."], "on_the_method": {"known_error": "In our tests on 19 halides to which it gave over 6 eV, HSE06 was 2 eV narrower than the measured gap on average."}}, "run_times": {"this_property": ["HSE06 single point with band energies (10 atoms, 3×3×3 k-mesh, bands at 7 k-points): 11 s on 16 vCPUs (AMD EPYC).", "r²SCAN+SOC single point with band energies (10 atoms, 36 k-points, with a search for the band edges over many further k-points): 11 s on 16 vCPUs (AMD EPYC).", "HSE06+SOC single point (10 atoms, 3×3×3 k-mesh): 37 s on 16 vCPUs (AMD EPYC).", "Together these used 16 vCPU-minutes."]}}